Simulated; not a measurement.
{"formula": "BaAgAlF6", "space_group": "P312", "property": "relaxed structure and formation energy", "method": {"name": "r²SCAN", "program": "dft", "known_error": "On oxides and halides in our tests, it missed measured formation enthalpies by 0.07 eV per atom and volumes by 1% on average. Its competing phases and elements may have used any of our builds. Put on one zero, their energies agreed within 0.13 meV per atom in nine of ten, but about one magnetic run in fifty ended in another state."}, "notes": ["A learned potential took the relaxation's first steps, and DFT finished it. No distortion of lower symmetry was looked for, except any that an order of spins or orbitals brings, so the crystal may be unstable against one.", "The hull is built from a list of measured and predicted phases of these elements, in the same method. Most of those were relaxed by a learned potential and then loosely by DFT, which in a few left the potential's cell as it was.", "In our tests the cohesive energies of 22 transition metals missed by 0.4 eV per atom on average, and a compound carries its elements' errors in proportion.", "The formation energy is relative to fcc Ag, bcc Ba, fcc Al and F₂ molecules.", "Our list of phases has no other structure of this formula, so none was compared.", "r²SCAN puts Cu's and Ag's filled d levels too high, so such a compound's gap is typically 1 to 2 eV too narrow, and can close."], "values": {"formation_energy_eV_per_atom": -3.364, "energy_above_hull_meV_per_atom": 62, "cohesive_energy_eV_per_atom": 4.89, "band_gap_eV": 3.55, "gap_is_direct": false, "least_direct_gap_eV": 3.57, "density_g_per_cm3": 4.39, "volume_Å3_per_atom": 16.24, "magnetic_order": "none", "dimensions_of_bonding": 3, "is_polar": false, "nearest_neighbours_Å": {"Al–F": 1.82, "Ag–F": 2.41, "Ba–F": 2.62}, "neighbours": {"Ag": "6 F at 2.41 Å", "Ba": "6 F at 2.62 Å [BaF₆ octahedron, angles 80 to 103°]", "Al": "6 F at 1.82 Å [AlF₆ octahedron]", "F": "1 Al at 1.82 Å, 1 Ag at 2.41 Å and 1 Ba at 2.62 Å"}, "shortest_distances_of_other_pairs_Å": {"Ag–Al": 3.31}, "lowest_mixture_of_other_formulas": [{"formula": "Ba3Al2F12", "space_group": "Pnnm", "share_of_atoms": 0.63, "formation_energy_eV_per_atom": -4.107, "structure_is_from": "the Materials Project"}, {"formula": "Ag2AlF5", "space_group": "Immm", "share_of_atoms": 0.296, "formation_energy_eV_per_atom": -2.545, "structure_is_from": "Alexandria"}, {"formula": "AgF", "space_group": "P6_3/mmc", "share_of_atoms": 0.074, "formation_energy_eV_per_atom": -1.159, "structure_is_from": "our own calculations"}], "energy_above_that_mixture_meV_per_atom": 62}, "structure": {"cell": {"a": 5.731, "c": 5.139}, "sites": [["Ag", "1a", 0, 0, 0], ["Ba", "1d", "1/3", "2/3", 0.5], ["Al", "1e", "2/3", "1/3", 0], ["F", "6l", 0.4097, 0.0717, 0.7964]], "relaxed_in": "r²SCAN", "before_relaxation": {"source": "a calculated one from the Alexandria database", "space_group": "P312", "cell": {"a": 5.806, "c": 5.225}, "sites": [["Ag", "1a", 0, 0, 0], ["Ba", "1d", "1/3", "2/3", 0.5], ["Al", "1e", "2/3", "1/3", 0], ["F", "6l", 0.4105, 0.071, 0.7967]]}}, "notes_on_the_results": {"notes": ["Through its 6 F, Ag shares edges with 3 Al, and corners with 6 Ba. Through its 6 F, Ba shares corners with 6 Ag and 6 Al. Through its 6 F, Al shares edges with 3 Ag, and corners with 6 Ba.", "The AgF in the mixture lies 20 meV per atom below a measured form, which is in space group Fm-3m (COD 9008598).", "No moments survive from a start with parallel spins.", "The band gap is indirect, from A to Γ. The least direct gap lies at Γ."]}, "run_times": {"relaxation_and_ground_state": ["The learned potential PET-MAD, first guess at the structure, which DFT may not use (9 atoms): 14 s on 4 vCPUs (Intel Xeon).", "r²SCAN single point, 2 runs (9 atoms): 15 s (80 k-points, spin-polarised) and 21 s (324 k-points) on 4 vCPUs (AMD EPYC).", "r²SCAN relaxation (9 atoms, 80 k-points, 5 steps): 14 s on 4 vCPUs (AMD EPYC).", "r²SCAN single point with band energies, 2 runs (9 atoms, 80 k-points): 11 s (bands at 6 k-points) and 16 s (bands at 67 k-points) on 4 vCPUs (AMD EPYC).", "Together these used 6.1 vCPU-minutes."]}}